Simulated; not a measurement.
{"formula": "La15YIn4", "space_group": "P4/mmm", "property": "relaxed structure and formation energy", "method": {"name": "r²SCAN", "program": "dft", "known_error": "On alloys and other crystals with few anions or none in our tests, it missed measured formation enthalpies by 0.05 eV per atom and volumes by 1.5% on average. Its competing phases and elements may have used any of our builds. Put on one zero, their energies agreed within 0.13 meV per atom in nine of ten, but about one magnetic run in fifty ended in another state."}, "notes": ["A learned potential took the relaxation's first steps, and DFT finished it. No distortion of lower symmetry was looked for, except any that an order of spins or orbitals brings, so the crystal may be unstable against one.", "The hull is built from a list of measured and predicted phases of these elements, in the same method. Most of those were relaxed by a learned potential and then loosely by DFT, which in a few left the potential's cell as it was.", "In our tests the cohesive energies of 22 transition metals missed by 0.4 eV per atom on average, and a compound carries its elements' errors in proportion.", "The states at the Fermi level are averaged over about 0.1 eV.", "A label such as La1 counts that element's sites, in the structure's order.", "The formation energy is relative to double hcp La, hcp Y (ferromagnetic in r²SCAN, unlike the real metal; the moments lower that metal by about 40 meV per Y atom) and tetragonal In.", "Our list of phases has no other structure of this formula, so none was compared.", "r²SCAN can give a metal moments that are too large, or that the real one lacks, and can choose the wrong order."], "values": {"formation_energy_eV_per_atom": -0.298, "energy_above_hull_meV_per_atom": 16, "cohesive_energy_eV_per_atom": 3.93, "band_gap_eV": 0.0, "states_at_fermi_level_per_eV_per_atom": 1.22, "unenhanced_sommerfeld_coefficient_mJ_per_K2_per_mol_of_atoms": 2.87, "density_g_per_cm3": 6.5, "volume_Å3_per_atom": 33.64, "magnetic_order": "antiferromagnetic", "kind_of_order_is_decided_in_this_method": true, "net_moment_μB_per_formula_unit": 0.0, "dimensions_of_bonding": 3, "is_polar": false, "nearest_neighbours_Å": {"La–La": 3.54, "La–In": 3.58, "La–Y": 3.62}, "neighbours": {"La1": "4 Y at 3.62 Å and 8 La at 3.74 Å [cuboctahedron]", "La2, La3 and La4": "8 La at 3.54 to 3.64 Å and 4 In at 3.59 to 3.62 Å [cuboctahedron]", "La5": "8 La (2 at 3.59, 4 at 3.62 and 2 at 3.74 Å), 2 In at 3.63 Å and 2 Y at 3.74 Å [cuboctahedron]", "La6": "4 In (2 at 3.58 and 2 at 3.59 Å) and 8 La (6 at 3.62 and 2 at 3.64 Å) [cuboctahedron]", "Y": "12 La (4 at 3.62 and 8 at 3.74 Å) [cuboctahedron]", "In1 and In2": "12 La at 3.58 to 3.63 Å [cuboctahedron]"}, "lowest_mixture_of_other_formulas": [{"formula": "La3In", "space_group": "P6_3/mmc", "share_of_atoms": 0.8, "formation_energy_eV_per_atom": -0.392, "structure_is_by_analogy": true}, {"formula": "La", "share_of_atoms": 0.15}, {"formula": "Y", "share_of_atoms": 0.05}], "energy_above_that_mixture_meV_per_atom": 16}, "structure": {"cell": {"a": 5.117, "c": 25.689}, "sites": [["La", "1a", 0, 0, 0], ["La", "2e", 0, 0.5, 0.5], ["La", "2g", 0, 0, 0.2045], ["La", "2g", 0, 0, 0.4045], ["La", "4i", 0, 0.5, 0.1063], ["La", "4i", 0, 0.5, 0.3039], ["Y", "1c", 0.5, 0.5, 0], ["In", "2h", 0.5, 0.5, 0.2066], ["In", "2h", 0.5, 0.5, 0.4018]], "relaxed_in": "r²SCAN", "before_relaxation": {"source": "a calculated one from the Alexandria database", "space_group": "P4/mmm", "cell": {"a": 5.074, "c": 25.772}, "sites": [["La", "1a", 0, 0, 0], ["La", "2e", 0, 0.5, 0.5], ["La", "2g", 0, 0, 0.2039], ["La", "2g", 0, 0, 0.4013], ["La", "4i", 0, 0.5, 0.1046], ["La", "4i", 0, 0.5, 0.3025], ["Y", "1c", 0.5, 0.5, 0], ["In", "2h", 0.5, 0.5, 0.2044], ["In", "2h", 0.5, 0.5, 0.4013]]}}, "notes_on_the_results": {"notes": ["The La₃In in the mixture lies 6 meV per atom below a measured form, which is in space group Pm-3m (COD 1538828).", "The relaxed crystal is itself among the listed phases, one from Alexandria."]}, "run_times": {"relaxation_and_ground_state": ["The learned potential PET-MAD, first guess at the structure, which DFT may not use (20 atoms): 14 s on 4 vCPUs (Intel Xeon).", "r²SCAN single point, 3 runs (20 atoms): from 20 s (50 k-points, light settings) to 99 s (25 k-points, spin-polarised) on 4 vCPUs, summing to 2.4 min.", "r²SCAN single point, 16 runs: from 18 s (20 atoms, 50 k-points, spin-polarised, light settings) to 11 min (40 atoms, 200 k-points, spin-polarised) on 16 vCPUs, summing to 23 min.", "r²SCAN relaxation, 3 runs (spin-polarised): from 1.9 min (20 atoms, 50 k-points, 7 steps) to 35 min (40 atoms, 200 k-points, 6 steps) on 16 vCPUs, summing to 39 min.", "r²SCAN single point with band energies (40 atoms, 200 k-points, bands at 49 k-points, spin-polarised): 9.8 min on 16 vCPUs (AMD EPYC).", "Together these used 19 vCPU-hours."]}}